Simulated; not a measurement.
{"formula": "Ba2B10O17", "space_group": "P-1", "property": "the band gap in LAK, TASK, mTASK or HLE17, semilocal stand-ins for a hybrid", "method": {"name": "a meta-GGA made for gaps, starting from the crystal as relaxed in r²SCAN", "program": "VASP 6.6.1", "settings": {"functional": "mTASK"}, "run_in": "mTASK", "in_general": "Each meta-GGA is self-consistent on the ground state's structure and magnetic order, without spin–orbit coupling. Against measured gaps, our mean signed errors for s–p semiconductors and for insulators over 4.5 eV were: TASK +0.1 and −0.5 eV, mTASK +0.4 and +0.5, LAK −0.2 and −2.4, HLE17 −0.3 and −1.7, and r²SCAN −0.6 and −2.5. All were low for oxides with empty d shells, and TASK averaged −0.7 in oxides and fluorides. VASP gives the levels, and our own scripts find the band edges. Any check in GPAW calls Libxc through a wrapper of our own for LAK and HLE17, and makes some of its PAW files afresh."}, "values": {"band_gap_in_mTASK_in_eV": 8.75, "excess_of_the_least_direct_gap_over_the_band_gap_in_mTASK_in_eV": 0.02}, "structure": {"cell": {"a": 6.732, "b": 9.926, "c": 10.116, "alpha": 76.09, "beta": 82.74, "gamma": 72.88}, "sites": [["Ba", "2i", 0.2279, 0.4775, 0.2097], ["Ba", "2i", 0.2477, 0.0219, 0.278], ["B", "2i", 0.0142, 0.7686, 0.4742], ["B", "2i", 0.1356, 0.2497, 0.9798], ["B", "2i", 0.2164, 0.7069, 0.8839], ["B", "2i", 0.2365, 0.5045, 0.5308], ["B", "2i", 0.247, 0.1071, 0.6979], ["B", "2i", 0.2698, 0.9905, 0.9532], ["B", "2i", 0.2727, 0.7991, 0.6299], ["B", "2i", 0.3008, 0.3894, 0.7828], ["B", "2i", 0.3577, 0.2436, 0.4765], ["B", "2i", 0.5038, 0.729, 0.0108], ["O", "2i", 0.0509, 0.1337, 0.6602], ["O", "2i", 0.0706, 0.6654, 0.9774], ["O", "2i", 0.1343, 0.0976, 0.0087], ["O", "2i", 0.121, 0.6242, 0.4482], ["O", "2i", 0.1603, 0.3117, 0.8327], ["O", "2i", 0.1564, 0.7767, 0.7538], ["O", "2i", 0.1668, 0.2311, 0.4301], ["O", "2i", 0.1674, 0.8293, 0.5153], ["O", "2i", 0.2491, 0.498, 0.6675], ["O", "2i", 0.2949, 0.2629, 0.0552], ["O", "2i", 0.3216, 0.0087, 0.8155], ["O", "2i", 0.3642, 0.8659, 0.0396], ["O", "2i", 0.3462, 0.3953, 0.4693], ["O", "2i", 0.3976, 0.1577, 0.6145], ["O", "2i", 0.4157, 0.6702, 0.9194], ["O", "2i", 0.4742, 0.8022, 0.6258], ["O", "2i", 0.469, 0.374, 0.8519]], "relaxed_in": "r²SCAN", "starting_structure": "a measured one from the Crystallography Open Database"}, "notes_on_the_results": {"notes": ["Band gap in mTASK, by VASP, on the structure that r²SCAN gave: 8.75 eV, indirect, from the zone-boundary point k = (0.5, 0, 0) to a point near k = (0.19, −0.13, 0.26). The least direct gap is 8.77 eV, at the zone-boundary point k = (0.5, 0, 0). Here k is in the reciprocal axes of the conventional cell.", "Band gap in r²SCAN itself, by our DFT code in the ground state: 6.47 eV, indirect, from the zone-boundary point k = (0.5, 0, 0) to Γ."]}, "run_times": {"this_calculation": ["VASP, mTASK ground state and band-edge search (58 atoms, 18 k-points): 66 min on 16 vCPUs (AMD EPYC)."]}}